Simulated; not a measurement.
{"formula": "Mg2RhAu4", "space_group": "I4/mmm", "property": "relaxed structure and formation energy", "method": {"name": "r²SCAN", "program": "our DFT code", "known_error": "On alloys and other crystals with few anions or none in our tests, it missed measured formation enthalpies by 0.05 eV per atom and volumes by 1.5% on average. Its competing phases and elements may have used any of our builds. Put on one zero, their energies agreed within 0.13 meV per atom in nine of ten, but about one magnetic run in fifty ended in another state."}, "notes": ["A learned potential took the relaxation's first steps, and DFT finished it. No distortion of lower symmetry was looked for, except any that an order of spins or orbitals brings, so the crystal may be unstable against one.", "The values with spin–orbit coupling rest on a further run, with no atom moved. All the others leave it out. In our tests on six compounds, our DFT code and VASP differed by 0.01 eV per atom on average in the coupling's effect on the formation energy.", "The hull is built from a list of measured and predicted phases of these elements, in the same method. Most of those were relaxed by a learned potential and then loosely by DFT, which in a few left the potential's cell as it was.", "In our tests the cohesive energies of 22 transition metals missed by 0.4 eV per atom on average, and a compound carries its elements' errors in proportion.", "The states at the Fermi level are averaged over about 0.1 eV.", "The formation energy is relative to hcp Mg, fcc Rh and fcc Au.", "Our list of phases has no other structure of this formula, so none was compared."], "structure": {"cell": {"a": 5.544, "c": 8.207}, "sites": [["Mg", "4c", 0, 0.5, 0], ["Rh", "2a", 0, 0, 0], ["Au", "8f", 0.25, 0.25, 0.25]], "relaxed_in": "r²SCAN", "before_relaxation": {"source": "a calculated one from the Alexandria database", "space_group": "I4/mmm", "cell": {"a": 5.625, "c": 8.225}, "sites": [["Mg", "4c", 0, 0.5, 0], ["Rh", "2a", 0, 0, 0], ["Au", "8f", 0.25, 0.25, 0.25]]}}, "values": {"formation_energy_eV_per_atom": -0.403, "energy_above_hull_meV_per_atom": 31, "cohesive_energy_eV_per_atom": 3.62, "band_gap_eV": 0.0, "states_at_fermi_level_per_eV_per_atom": 0.33, "unenhanced_sommerfeld_coefficient_mJ_per_K2_per_mol_of_atoms": 0.78, "density_g_per_cm3": 12.37, "volume_Å3_per_atom": 18.02, "magnetic_order": "none", "formation_energy_with_spin_orbit_eV_per_atom": -0.415, "band_gap_with_spin_orbit_eV": 0.0, "states_at_fermi_level_with_spin_orbit_per_eV_per_atom": 0.35, "dimensions_of_bonding": 3, "is_polar": false, "nearest_neighbours_Å": {"Au–Au": 2.77, "Mg–Rh": 2.77}, "neighbours": {"Mg": "2 Rh at 2.77 Å and 8 Au at 2.84 Å", "Rh": "4 Mg at 2.77 Å and 8 Au at 2.84 Å [cuboctahedron]", "Au": "4 Au at 2.77 Å, 2 Rh at 2.84 Å and 4 Mg at 2.84 Å"}, "shortest_distances_of_other_pairs_Å": {"Mg–Mg": 3.92}, "lowest_mixture_of_other_formulas": [{"formula": "Mg2RhAu5", "space_group": "Pbam", "share_of_atoms": 0.857, "formation_energy_eV_per_atom": -0.408, "structure_is_by_analogy": true}, {"formula": "Mg2RhAu", "space_group": "P4/mmm", "share_of_atoms": 0.143, "formation_energy_eV_per_atom": -0.59, "structure_is_from": "OQMD"}], "energy_above_that_mixture_meV_per_atom": 31}, "notes_on_the_results": {"notes": ["No lower state came from starting with parallel or opposed spins."]}, "run_times": {"relaxation_and_ground_state": ["The learned potential PET-MAD, first guess at the structure, which DFT may not use (7 atoms): 11 s on 4 vCPUs (AMD EPYC).", "Our DFT code, r²SCAN single point, 9 runs: from 6 s (7 atoms, 245 k-points, light settings) to 18 s (14 atoms, 150 k-points, spin-polarised, light settings) on 4 vCPUs (AMD EPYC), summing to 87 s.", "Our DFT code, r²SCAN single point (14 atoms, 216 k-points, spin-polarised, light settings): 17 s on 16 vCPUs (AMD EPYC).", "Our DFT code, r²SCAN relaxation (7 atoms, 7×7×7 k-mesh, 5 steps): 15 s on 4 vCPUs (AMD EPYC).", "Our DFT code, r²SCAN single point with band energies (7 atoms, 7×7×7 k-mesh, bands at 153 k-points): 15 s on 4 vCPUs (AMD EPYC).", "Our DFT code, r²SCAN single point with density of states (7 atoms, 6×6×6 k-mesh, 12×12×12 k-mesh for the density of states): 19 s on 4 vCPUs (AMD EPYC).", "Our DFT code, r²SCAN+SOC single point with density of states (7 atoms, 6×6×6 k-mesh, 12×12×12 k-mesh for the density of states): 16 s on 16 vCPUs (AMD EPYC).", "Together these used 19 vCPU-minutes."]}}